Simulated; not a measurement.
{"formula": "AlTa(PO4)2(SO4)", "space_group": "Cc", "property": "Raman spectrum", "method": {"name": "harmonic modes at Γ, from force constants, Born charges and Raman tensors by perturbation theory in r²SCAN, with Placzek's formula for a powder's areas at 532 nm and 300 K, off resonance", "program": "The DFT code, with our own scripts for the modes, their symmetries and their areas", "known_error": "In our tests on 40 insulators, half of 110 measured Raman lines were met within 1.4%, and nine in ten within 7%; the line of largest area was the one that is measured strongest in 8 of 10 crystals (whose spectra we took from memory), and no efficiency was set against a measured one."}, "notes": ["Strongest means of largest area. Widths aren't calculated, and a narrow line may stand taller.", "Only a few kinds of bond are examined in naming a mode's motion, so it may also stretch others.", "Polar modes are given at their transverse frequencies, with only the Raman area that is scattered within about 15 cm⁻¹ of those. Their longitudinal and oblique waves scatter at other frequencies, and are left out of the lines, the total and the shares.", "Stability away from Γ wasn't calculated.", "The values leave out spin–orbit coupling.", "The remaining notes are on the crystal's structure and ground state.", "In a wide-gap oxide of Ti, V, Nb, Ta, Mo or W, the gap in r²SCAN is typically 0 to 15% below the measured edge of absorption, by our tests."], "structure": {"cell": {"a": 14.701, "b": 8.468, "c": 8.758, "beta": 124.3}, "sites": [["Al", "4a", -0.003, 0.2479, -0.0013], ["Ta", "4a", 0.217, 0.2587, 0.6467], ["P", "4a", 0.0934, 0.4697, 0.8118], ["P", "4a", 0.4675, 0.4091, 0.8063], ["S", "4a", 0.254, 0.1159, 0.3194], ["O", "4a", 0.0311, 0.3689, 0.8616], ["O", "4a", 0.024, 0.424, 0.1493], ["O", "4a", 0.0717, 0.1712, 0.4741], ["O", "4a", 0.1518, 0.1801, 0.1647], ["O", "4a", 0.1682, 0.3623, 0.7792], ["O", "4a", 0.1822, 0.4319, 0.483], ["O", "4a", 0.2638, 0.1329, 0.4963], ["O", "4a", 0.258, 0.0588, 0.798], ["O", "4a", 0.346, 0.1889, 0.3283], ["O", "4a", 0.3685, 0.3284, 0.7974], ["O", "4a", 0.4696, 0.4182, 0.3427], ["O", "4a", 0.4596, 0.3739, 0.631]], "relaxed_in": "r²SCAN", "starting_structure": "a calculated one from the Materials Project"}, "values": {"lines_allowed_by_symmetry": 99, "strongest_line_cm-1": 1279, "strongest_line_percent_of_area": 21, "strongest_line_efficiency_1e-9_per_cm_per_sr": 73, "total_efficiency_1e-9_per_cm_per_sr": 350, "lines": [{"frequency_cm-1": 21, "symmetry": "A″", "area_percent_of_strongest": null, "kinetic_energy_and_motion": "O 96%"}, {"frequency_cm-1": 54, "symmetry": "A′", "area_percent_of_strongest": 9, "kinetic_energy_and_motion": "O 86%"}, {"frequency_cm-1": 59, "symmetry": "A″", "area_percent_of_strongest": 1, "kinetic_energy_and_motion": "O 92%; turns PO₄ groups"}, {"frequency_cm-1": 107, "symmetry": "A″", "area_percent_of_strongest": 1, "kinetic_energy_and_motion": "O 85%"}, {"frequency_cm-1": 119, "symmetry": "A′", "area_percent_of_strongest": "<1", "kinetic_energy_and_motion": "O 80%"}, {"frequency_cm-1": 128, "symmetry": "A′", "area_percent_of_strongest": 4, "kinetic_energy_and_motion": "O 81%"}, {"frequency_cm-1": 133, "symmetry": "A′", "area_percent_of_strongest": 7, "kinetic_energy_and_motion": "O 80%"}, {"frequency_cm-1": 136, "symmetry": "A″", "area_percent_of_strongest": 3, "kinetic_energy_and_motion": "O 75%, Ta 18%"}, {"frequency_cm-1": 145, "symmetry": "A′", "area_percent_of_strongest": 21, "kinetic_energy_and_motion": "O 54%, Ta 24%"}, {"frequency_cm-1": 148, "symmetry": "A″", "area_percent_of_strongest": 2, "kinetic_energy_and_motion": "O 45%, Ta 32%, P 20%; shifts PO₄ groups"}, {"frequency_cm-1": 148, "symmetry": "A′", "area_percent_of_strongest": 5, "kinetic_energy_and_motion": "O 44%, Ta 39%"}, {"frequency_cm-1": 149, "symmetry": "A″", "area_percent_of_strongest": 4, "kinetic_energy_and_motion": "Ta 56%, O 25%"}, {"frequency_cm-1": 155, "symmetry": "A′", "area_percent_of_strongest": 1, "kinetic_energy_and_motion": "O 62%, Ta 15%"}, {"frequency_cm-1": 155, "symmetry": "A″", "area_percent_of_strongest": "<1", "kinetic_energy_and_motion": "O 42%, Ta 40%"}, {"frequency_cm-1": 164, "symmetry": "A′", "area_percent_of_strongest": 3, "kinetic_energy_and_motion": "O 81%"}, {"frequency_cm-1": 182, "symmetry": "A″", "area_percent_of_strongest": "<1", "kinetic_energy_and_motion": "O 82%"}, {"frequency_cm-1": 191, "symmetry": "A′", "area_percent_of_strongest": 2, "kinetic_energy_and_motion": "O 69%"}, {"frequency_cm-1": 197, "symmetry": "A′", "area_percent_of_strongest": 14, "kinetic_energy_and_motion": "O 73%, P 17%"}, {"frequency_cm-1": 198, "symmetry": "A″", "area_percent_of_strongest": "<1", "kinetic_energy_and_motion": "O 77%"}, {"frequency_cm-1": 209, "symmetry": "A″", "area_percent_of_strongest": "<1", "kinetic_energy_and_motion": "O 80%"}, {"frequency_cm-1": 214, "symmetry": "A″", "area_percent_of_strongest": 2, "kinetic_energy_and_motion": "O 76%"}, {"frequency_cm-1": 221, "symmetry": "A′", "area_percent_of_strongest": 4, "kinetic_energy_and_motion": "O 78%"}, {"frequency_cm-1": 235, "symmetry": "A′", "area_percent_of_strongest": 2, "kinetic_energy_and_motion": "O 76%"}, {"frequency_cm-1": 238, "symmetry": "A″", "area_percent_of_strongest": 4, "kinetic_energy_and_motion": "O 78%"}, {"frequency_cm-1": 245, "symmetry": "A″", "area_percent_of_strongest": "<1", "kinetic_energy_and_motion": "O 82%"}, {"frequency_cm-1": 257, "symmetry": "A″", "area_percent_of_strongest": "<1", "kinetic_energy_and_motion": "O 76%, Ta 16%"}, {"frequency_cm-1": 259, "symmetry": "A′", "area_percent_of_strongest": 6, "kinetic_energy_and_motion": "O 79%, Ta 17%"}, {"frequency_cm-1": 265, "symmetry": "A″", "area_percent_of_strongest": 2, "kinetic_energy_and_motion": "O 60%, Ta 27%"}, {"frequency_cm-1": 268, "symmetry": "A′", "area_percent_of_strongest": 2, "kinetic_energy_and_motion": "O 72%"}, {"frequency_cm-1": 273, "symmetry": "A′", "area_percent_of_strongest": 4, "kinetic_energy_and_motion": "O 85%"}, {"frequency_cm-1": 278, "symmetry": "A″", "area_percent_of_strongest": 4, "kinetic_energy_and_motion": "O 84%; turns PO₄ groups"}, {"frequency_cm-1": 285, "symmetry": "A′", "area_percent_of_strongest": 3, "kinetic_energy_and_motion": "O 78%"}, {"frequency_cm-1": 294, "symmetry": "A″", "area_percent_of_strongest": "<1", "kinetic_energy_and_motion": "O 81%"}, {"frequency_cm-1": 306, "symmetry": "A′", "area_percent_of_strongest": 5, "kinetic_energy_and_motion": "O 83%"}, {"frequency_cm-1": 310, "symmetry": "A″", "area_percent_of_strongest": 3, "kinetic_energy_and_motion": "O 81%"}, {"frequency_cm-1": 328, "symmetry": "A′", "area_percent_of_strongest": 2, "kinetic_energy_and_motion": "O 61%, Al 32%"}, {"frequency_cm-1": 330, "symmetry": "A″", "area_percent_of_strongest": 6, "kinetic_energy_and_motion": "Al 47%, O 45%"}, {"frequency_cm-1": 336, "symmetry": "A′", "area_percent_of_strongest": 5, "kinetic_energy_and_motion": "O 93%"}, {"frequency_cm-1": 342, "symmetry": "A′", "area_percent_of_strongest": 5, "kinetic_energy_and_motion": "O 64%, Al 25%"}, {"frequency_cm-1": 346, "symmetry": "A″", "area_percent_of_strongest": 3, "kinetic_energy_and_motion": "O 77%, Al 17%"}, {"frequency_cm-1": 356, "symmetry": "A″", "area_percent_of_strongest": 6, "kinetic_energy_and_motion": "O 67%, Al 24%"}, {"frequency_cm-1": 368, "symmetry": "A′", "area_percent_of_strongest": 6, "kinetic_energy_and_motion": "O 54%, Al 40%"}, {"frequency_cm-1": 381, "symmetry": "A″", "area_percent_of_strongest": "<1", "kinetic_energy_and_motion": "O 79%"}, {"frequency_cm-1": 392, "symmetry": "A″", "area_percent_of_strongest": 3, "kinetic_energy_and_motion": "O 87%"}, {"frequency_cm-1": 399, "symmetry": "A′", "area_percent_of_strongest": 5, "kinetic_energy_and_motion": "O 95%; bends PO₄ groups"}, {"frequency_cm-1": 415, "symmetry": "A′", "area_percent_of_strongest": 6, "kinetic_energy_and_motion": "O 76%, Al 19%; bends PO₄ groups"}, {"frequency_cm-1": 416, "symmetry": "A″", "area_percent_of_strongest": 2, "kinetic_energy_and_motion": "O 86%; bends PO₄ groups"}, {"frequency_cm-1": 425, "symmetry": "A′", "area_percent_of_strongest": 13, "kinetic_energy_and_motion": "O 88%"}, {"frequency_cm-1": 428, "symmetry": "A″", "area_percent_of_strongest": 4, "kinetic_energy_and_motion": "O 69%, Al 29%"}, {"frequency_cm-1": 434, "symmetry": "A′", "area_percent_of_strongest": 11, "kinetic_energy_and_motion": "O 94%; bends PO₄ groups"}, {"frequency_cm-1": 448, "symmetry": "A″", "area_percent_of_strongest": 2, "kinetic_energy_and_motion": "O 93%; bends SO₄ groups"}, {"frequency_cm-1": 455, "symmetry": "A′", "area_percent_of_strongest": 7, "kinetic_energy_and_motion": "O 80%, Al 18%"}, {"frequency_cm-1": 459, "symmetry": "A″", "area_percent_of_strongest": 2, "kinetic_energy_and_motion": "O 89%; bends PO₄ groups"}, {"frequency_cm-1": 462, "symmetry": "A′", "area_percent_of_strongest": 4, "kinetic_energy_and_motion": "O 86%"}, {"frequency_cm-1": 469, "symmetry": "A″", "area_percent_of_strongest": "<1", "kinetic_energy_and_motion": "O 89%"}, {"frequency_cm-1": 469, "symmetry": "A′", "area_percent_of_strongest": "<1", "kinetic_energy_and_motion": "O 89%"}, {"frequency_cm-1": 479, "symmetry": "A″", "area_percent_of_strongest": 2, "kinetic_energy_and_motion": "O 69%, Al 26%"}, {"frequency_cm-1": 531, "symmetry": "A′", "area_percent_of_strongest": "<1", "kinetic_energy_and_motion": "O 65%, P 30%; bends PO₄ groups"}, {"frequency_cm-1": 549, "symmetry": "A″", "area_percent_of_strongest": "<1", "kinetic_energy_and_motion": "O 66%, P 30%; bends PO₄ groups"}, {"frequency_cm-1": 580, "symmetry": "A′", "area_percent_of_strongest": 1, "kinetic_energy_and_motion": "P 50%, O 34%; bends PO₄ groups"}, {"frequency_cm-1": 582, "symmetry": "A″", "area_percent_of_strongest": "<1", "kinetic_energy_and_motion": "O 61%, P 19%, S 18%; bends SO₄ groups"}, {"frequency_cm-1": 585, "symmetry": "A″", "area_percent_of_strongest": 2, "kinetic_energy_and_motion": "O 47%, P 40%"}, {"frequency_cm-1": 588, "symmetry": "A′", "area_percent_of_strongest": "<1", "kinetic_energy_and_motion": "O 56%, S 20%, P 19%; bends SO₄ groups"}, {"frequency_cm-1": 597, "symmetry": "A″", "area_percent_of_strongest": "<1", "kinetic_energy_and_motion": "O 44%, P 32%, Al 22%; bends PO₄ groups"}, {"frequency_cm-1": 600, "symmetry": "A′", "area_percent_of_strongest": "<1", "kinetic_energy_and_motion": "O 50%, P 20%, S 17%"}, {"frequency_cm-1": 606, "symmetry": "A″", "area_percent_of_strongest": "<1", "kinetic_energy_and_motion": "P 50%, O 42%; bends PO₄ groups"}, {"frequency_cm-1": 613, "symmetry": "A′", "area_percent_of_strongest": 5, "kinetic_energy_and_motion": "O 53%, P 35%; bends PO₄ groups"}, {"frequency_cm-1": 616, "symmetry": "A″", "area_percent_of_strongest": "<1", "kinetic_energy_and_motion": "O 62%, S 29%; bends SO₄ groups"}, {"frequency_cm-1": 618, "symmetry": "A′", "area_percent_of_strongest": 5, "kinetic_energy_and_motion": "O 57%, S 18%, P 16%"}, {"frequency_cm-1": 632, "symmetry": "A′", "area_percent_of_strongest": 3, "kinetic_energy_and_motion": "O 57%, P 40%; bends PO₄ groups"}, {"frequency_cm-1": 639, "symmetry": "A″", "area_percent_of_strongest": "<1", "kinetic_energy_and_motion": "O 58%, P 37%; bends PO₄ groups"}, {"frequency_cm-1": 665, "symmetry": "A′", "area_percent_of_strongest": 2, "kinetic_energy_and_motion": "O 61%, P 18%, S 15%"}, {"frequency_cm-1": 677, "symmetry": "A″", "area_percent_of_strongest": "<1", "kinetic_energy_and_motion": "O 59%, P 25%; bends PO₄ groups"}, {"frequency_cm-1": 682, "symmetry": "A′", "area_percent_of_strongest": 2, "kinetic_energy_and_motion": "O 63%"}, {"frequency_cm-1": 690, "symmetry": "A″", "area_percent_of_strongest": "<1", "kinetic_energy_and_motion": "O 68%, S 21%; bends SO₄ groups"}, {"frequency_cm-1": 873, "symmetry": "A′", "area_percent_of_strongest": 3, "kinetic_energy_and_motion": "O 70%, P 29%; stretches P–O antisymmetrically"}, {"frequency_cm-1": 895, "symmetry": "A′", "area_percent_of_strongest": 4, "kinetic_energy_and_motion": "O 79%, P 20%; stretches P–O antisymmetrically"}, {"frequency_cm-1": 901, "symmetry": "A″", "area_percent_of_strongest": 6, "kinetic_energy_and_motion": "O 79%, P 20%; stretches P–O antisymmetrically"}, {"frequency_cm-1": 964, "symmetry": "A″", "area_percent_of_strongest": 5, "kinetic_energy_and_motion": "O 68%, S 20%"}, {"frequency_cm-1": 997, "symmetry": "A′", "area_percent_of_strongest": 12, "kinetic_energy_and_motion": "O 66%, S 32%; stretches S–O antisymmetrically"}, {"frequency_cm-1": 1000, "symmetry": "A″", "area_percent_of_strongest": 6, "kinetic_energy_and_motion": "O 78%, P 19%; stretches P–O"}, {"frequency_cm-1": 1039, "symmetry": "A″", "area_percent_of_strongest": "<1", "kinetic_energy_and_motion": "O 80%, P 18%; stretches P–O"}, {"frequency_cm-1": 1045, "symmetry": "A′", "area_percent_of_strongest": 9, "kinetic_energy_and_motion": "O 80%, P 18%; stretches P–O"}, {"frequency_cm-1": 1061, "symmetry": "A′", "area_percent_of_strongest": 27, "kinetic_energy_and_motion": "O 82%; stretches S–O"}, {"frequency_cm-1": 1088, "symmetry": "A″", "area_percent_of_strongest": 9, "kinetic_energy_and_motion": "O 90%; stretches S–O"}, {"frequency_cm-1": 1130, "symmetry": "A′", "area_percent_of_strongest": 4, "kinetic_energy_and_motion": "O 97%; stretches P–O"}, {"frequency_cm-1": 1130, "symmetry": "A″", "area_percent_of_strongest": 3, "kinetic_energy_and_motion": "O 87%; stretches P–O"}, {"frequency_cm-1": 1138, "symmetry": "A′", "area_percent_of_strongest": 10, "kinetic_energy_and_motion": "O 83%; stretches P–O"}, {"frequency_cm-1": 1153, "symmetry": "A″", "area_percent_of_strongest": 4, "kinetic_energy_and_motion": "O 84%; stretches P–O"}, {"frequency_cm-1": 1161, "symmetry": "A′", "area_percent_of_strongest": 5, "kinetic_energy_and_motion": "O 78%; stretches P–O"}, {"frequency_cm-1": 1192, "symmetry": "A″", "area_percent_of_strongest": 5, "kinetic_energy_and_motion": "O 72%, S 23%; stretches S–O antisymmetrically"}, {"frequency_cm-1": 1194, "symmetry": "A′", "area_percent_of_strongest": 4, "kinetic_energy_and_motion": "O 63%, P 37%; stretches P–O antisymmetrically"}, {"frequency_cm-1": 1211, "symmetry": "A″", "area_percent_of_strongest": 2, "kinetic_energy_and_motion": "O 60%, S 20%, P 20%"}, {"frequency_cm-1": 1217, "symmetry": "A″", "area_percent_of_strongest": 3, "kinetic_energy_and_motion": "O 68%, S 24%; stretches S–O antisymmetrically"}, {"frequency_cm-1": 1235, "symmetry": "A′", "area_percent_of_strongest": 8, "kinetic_energy_and_motion": "O 62%, P 31%; stretches P–O antisymmetrically"}, {"frequency_cm-1": 1242, "symmetry": "A″", "area_percent_of_strongest": 4, "kinetic_energy_and_motion": "O 60%, P 34%; stretches P–O antisymmetrically"}, {"frequency_cm-1": 1264, "symmetry": "A′", "area_percent_of_strongest": 4, "kinetic_energy_and_motion": "O 58%, S 41%; stretches S–O antisymmetrically"}, {"frequency_cm-1": 1279, "symmetry": "A′", "area_percent_of_strongest": 100, "kinetic_energy_and_motion": "O 68%, P 18%; stretches P–O antisymmetrically"}, {"frequency_cm-1": 1362, "symmetry": "A″", "area_percent_of_strongest": "<1", "kinetic_energy_and_motion": "O 61%, P 23%, S 15%; stretches P–O antisymmetrically"}], "optical_modes_by_where_symmetry_allows_them": {"Raman and infrared": "49A′ + 50A″"}, "mean_electronic_permittivity": 2.82}, "ground_state": {"method": "r²SCAN", "program": "dft", "energy_above_hull_meV_per_atom": 25, "magnetic_order": "none"}, "notes_on_the_results": {"notes": ["Its lines under 50 cm⁻¹ aren't counted among the strongest, in the shares or in the efficiencies. They lie close to the laser's own line, and their areas go nearly as the inverse square of an unsure frequency. As calculated, and in percent of the strongest line above 50 cm⁻¹, the area is 8 at 21 cm⁻¹.", "In the vibration at 1279 cm⁻¹, with the largest move of an atom taken as 0.1 Å, the first-order changes of length include −0.07 to +0.14 Å for S–O (1.45 to 1.50 Å long, and changing most at 1.45), −0.05 to +0.15 Å for P–O (1.49 to 1.57 Å long, and changing most at 1.49), −0.10 to −0.01 Å for Al–O (1.84 to 1.97 Å long, and changing most at 1.85) and +0.02 to +0.03 Å for Ta–O (1.89 to 2.09 Å long, and changing most at 2.09).", "For the three strongest lines above 50 cm⁻¹, the sites with at least 15% of the kinetic energy are: O1 (23%) and O9 (17%) in the A′ line at 1279 cm⁻¹; O7 (44%) in the A′ line at 1061 cm⁻¹; Ta (24%) in the A′ line at 145 cm⁻¹. An element's sites are numbered in the structure's order."]}, "run_times": {"this_property": ["r²SCAN DFPT Γ-point phonons, permittivity and Born charges with their ground state (34 atoms, 3×3×3 k-mesh, further k-points of its own for the field's response): 85 s on 16 vCPUs (AMD EPYC).", "r²SCAN DFPT Raman tensors and χ⁽²⁾ with their ground state (34 atoms, 2×2×2 k-mesh, 3×3×3 k-mesh for the density and further k-points of its own for the field's response): 1.8 min on 16 vCPUs (AMD EPYC).", "Together these used 52 vCPU-minutes."]}}